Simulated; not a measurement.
{"formula": "La3RhIn2Al3", "space_group": "P-62m", "property": "Bader charges", "method": {"name": "r²SCAN, with Bader's analysis of the density", "program": "our DFT code", "known_error": "In our tests on over 100 crystals, our DFT code's and VASP's mean charges of an element differed by 0.01 e in the median, and by about 0.3 e at most, in perchlorates, where our DFT code's match a calculation with all the electrons."}, "notes": ["A Bader charge is not an oxidation state: in a salt it's usually smaller, and in an alloy it also counts how the atoms share the space.", "Our own script averages the atoms' charges, and gives any maximum of the density on a bond between two like atoms of a non-metal or metalloid to those atoms.", "Electrons between the atoms, as in an electride, count as an atom's unless the density has a maximum there."], "values": {"mean_charges_e": {"La": 1.32, "Rh": -2.03, "In": -1.27, "Al": 0.21}, "mean_basin_volumes_Å3": {"La": 24.0, "Rh": 28.4, "In": 32.2, "Al": 19.5}}, "structure": {"cell": {"a": 7.434, "c": 4.659}, "sites": [["La", "3f", 0.3903, 0, 0], ["Rh", "1a", 0, 0, 0], ["In", "2d", "1/3", "2/3", 0.5], ["Al", "3g", 0.7846, 0, 0.5]], "relaxed_in": "r²SCAN", "starting_structure": "a calculated one from the Alexandria database"}, "ground_state": {"method": "r²SCAN", "program": "our DFT code", "energy_above_hull_meV_per_atom": 76, "magnetic_order": "none"}, "run_times": {"this_property": ["Our DFT code, r²SCAN single point with Bader charges (9 atoms, 539 k-points): 37 s on 4 vCPUs (AMD EPYC)."]}}